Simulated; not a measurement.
{"formula": "K4Ce3PuSe8", "space_group": "R-3m", "property": "magnetic ordering temperature, exchange couplings and magnons", "method": {"name": "r²SCAN linear response, with a classical Monte Carlo", "program": "The DFT code and UppASD 6.0.2", "known_error": "Our tests had too few crystals with such spins to give its error."}, "notes": ["These values belong to the calculated collinear order, which may well not be the real one, and another order would have others.", "Because of the f moments of Ce and Pu, none of the figures below is given as a value.", "The spins are turned slightly, with all the electrons free to relax, and the energy is mapped on E = −Σ J e·e over pairs of unit vectors, so a positive J favours parallel spins.", "The response is on a k-mesh of 30 points, with 332 empty bands and a smearing of 0.05 eV.", "The Curie–Weiss temperature is much rougher than an ordering temperature, and can have the wrong sign where couplings compete.", "The remaining notes are on the crystal's structure and ground state.", "r²SCAN leaves the 4f electron of trivalent Ce at the Fermi level, which can make an insulator a metal. A partly filled 4f shell has several states in r²SCAN, and a calculation can end in one that is up to 0.1 eV per atom above the lowest.", "A partly filled 5f shell has several states in r²SCAN, and a calculation can end in one that is up to 0.1 eV per atom above the lowest, with another gap and another ranking of the magnetic orders.", "r²SCAN puts the filled 5f levels of plutonium too high and the empty ones too low, so the real gap may be much wider than r²SCAN's.", "r²SCAN+rVV10 can choose the wrong magnetic order, or give one to a crystal that really has none."], "caution": "Some of these results are doubtful; see the notes after them.", "values": {"neel_temperature_K": null}, "structure": {"cell": {"a": 8.707, "c": 22.55}, "sites": [["K", "3a", 0, 0, 0], ["K", "9e", 0.5, 0, 0], ["Ce", "9d", 0.5, 0, 0.5], ["Pu", "3b", 0, 0, 0.5], ["Se", "6c", 0, 0, 0.2383], ["Se", "18h", 0.1651, 0.8349, 0.5707]], "relaxed_in": "r²SCAN+rVV10", "starting_structure": "a calculated one from the Alexandria database"}, "ground_state": {"method": "r²SCAN+rVV10", "program": "dft", "energy_above_hull_meV_per_atom": 1, "magnetic_order": "antiferromagnetic", "kind_of_order_is_decided_in_this_method": false}, "notes_on_the_results": {"notes": ["In this calculation it is an insulator, with a gap of 0.28 eV. That is judged on a k-mesh, between whose points so narrow a gap may close. Its spins are Ce 0.99 and Pu 5.03 μB, with what they induce around them. Spin–orbit coupling is left out, and the functional describes the f moments of Ce and Pu badly, so what follows may be far from the truth.", "The chief couplings in meV, each with the first atom's number of such neighbours and how their spins lie: Ce–Ce −0.12 (1.33 at 4.35 Å, parallel), +0.05 (2.67 at 4.35 Å, half opposed); Ce–Pu +2.95 (0.667 at 4.35 Å, parallel), +0.99 (1.33 at 4.35 Å, half opposed), +0.03 (2 at 7.54 Å, 67% opposed).", "All of one atom's couplings add up to: Ce +1.87, Pu +5.75 meV. In such a sum each counts as positive where it favours this order. The model fades them out between 7 and 14 Å, and each sum is of the faded ones, though the chief couplings are given whole. Pairs that the crystal's symmetry relates have different couplings in this order, which no Heisenberg model on a rigid lattice would give. The couplings are therefore averaged, and then add up to: Ce +1.04, Pu +3.19 meV. In the model, parallel spins lie 1.8 meV per spin below this order, with the structure held.", "Cooled in UppASD, the model ends in another collinear order, 1.8 meV per spin below this order. That gain is 69.1% of the cooled state's energy. In that state the Ce–Pu pairs at 4.35 Å that are opposed in this order have a mean cosine of +1.00, and the Ce–Pu pairs at 7.54 Å that are opposed in this order have a mean cosine of +1.00. That is for the averaged couplings. With those that were calculated, a small turn lowers this order's energy markedly, so a canted state or another order may lie lower.", "In a classical Monte Carlo (UppASD) the cooled state orders at 11 K, against 23 K in mean field. That state isn't the collinear order that was calculated. Couplings from small turns may not hold so far from the calculated order, so they suggest only that turning some spins would lower it. In one direction its order has next to no stiffness, since its layers or chains are hardly coupled or since couplings cancel, and a lone layer or chain of such spins never quite orders. So the Monte Carlo's figure is only an estimate: the temperature at which the order spreads across the finite sample that was simulated, or across one of its layers. Whether and where the real crystal orders would depend on its anisotropy and on quantum fluctuations, which are left out. The Curie–Weiss temperature is +14 K for these classical spins.", "In our tests this response put near neighbours' couplings up to about 4 meV too far in favour of the order that it started from. With couplings as weak as these, that can decide whether the order is stable, and raise its temperature and its magnons' energies and speeds.", "With the same couplings, quantum spins that all had one S would have mean-field and Curie–Weiss temperatures (S + 1)/S times as large as these classical ones. But the model's moments differ in size, and if the real spins do too, no such factor holds.", "The remaining notes are on the crystal's structure and ground state.", "The ground state's moments on plutonium are the spins alone, without the orbital moments that spin–orbit coupling brings. The real moments on plutonium, and their order, may be quite different, or they may vanish.", "The ground state's band edges weren't searched for again with spin–orbit coupling, so its gap with that may be too wide."]}, "run_times": {"this_property": ["r²SCAN single point (32 atoms, 18 k-points, spin-polarised, light settings): 4.3 min on 16 vCPUs (Intel Xeon).", "r²SCAN single point with exchange couplings (32 atoms, 30 k-points, spin-polarised): 52 min on 32 vCPUs (Intel Xeon).", "UppASD, classical Heisenberg Monte Carlo temperature scan with the model's ground state (8 spins and 360 couplings per cell, supercells of some thousands of spins): 35 s on 16 vCPUs (Intel Xeon).", "Together these used 29 vCPU-hours."]}}